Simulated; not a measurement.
{"property": "capture of carriers at a defect's level", "host": "α-Al₂O₃", "formula": "Al2O3", "space_group": "R-3c", "defect": "Ir on a site of Al", "symbol": "Ir_Al", "level": "(-2/-3)", "series": ["Capture at the levels of Ir_Al in α-Al₂O₃", "Capture at the (-2/-3) level of Ir_Al in α-Al₂O₃, alone and with a neighbouring defect", "Capture at the (-2/-3) level of defects on a site of Al in α-Al₂O₃", "Capture at the (-2/-3) level of Ir on a cation's site, in several hosts"], "method": "Every value is calculated by DFT, and not measured, in our plane-wave PAW DFT code. Each is under its method's name: the screened hybrid HSE06; DD-r²SCAN, which is r²SCAN with a share of 1/ε∞ = 0.322 of unscreened exact exchange; the middle-range hybrid HISS; or plain r²SCAN, whose gap is too narrow. The cell has 190 sites, on r²SCAN's lattice, with one mean-value k-point and smooth cutoffs centred on 510 eV (HSE06 and HISS) and 570 eV (DD-r²SCAN and r²SCAN). Each charge's start came from a search of many sites, shapes and spins in r²SCAN and HSE06. HSE06 relaxed those starts. To find two states that a downhill path joins, one charge's structure is then given the other charge and relaxed. Each method relaxed both states at those spins, and followed each along the line through the minima, with closed shells kept unpolarised. Lower electronic states were searched for at both minima's structures, and not at the other points. The points take a looser SCF tolerance than the default, which moved a test's energy by under 0.2 meV. Where the carrier leaves its orbital on the defect, the difference of the two curves is extended as a straight line. Levels have Kumagai and Oba's correction (Phys. Rev. B 89, 195205), and count from that method's own band edges. The ions beyond the cell are added, as a second vibration that a point charge displaces, to the relaxation energies, Huang–Rhys factors, light, barriers and cross-sections. Cross-sections follow Alkauskas, Yan and Van de Walle (Phys. Rev. B 90, 075202), on each method's anharmonic curves. All take HSE06's electron–phonon coupling with the bands within 26 meV of the edge, uncorrected for the cell's charge, and a point charge's Sommerfeld factor at HSE06's harmonic mean mass. That analysis is by our own code. There is no spin–orbit coupling, dispersion term, vibrational entropy or narrowing of the gap by vibrations.", "lab_check": {"result": "This kind missed most of the marks that were set before it was compared with measurements. Only its levels passed. The figures are HSE06's, mostly for Si, Ge and GaN, and no gate oxide or silicon nitride was checked.", "levels": "Passed in HSE06 and DD-r²SCAN, and missed in the other two. 55 of 57 were found, and missed by 0.13 eV on average (10% of the gap), and by up to 0.67. DD-r²SCAN's missed by 0.13, HISS's by 0.18 and r²SCAN's by 0.28. Differences within a host missed by 0.14 eV, which is 90% of their mean size, though those over 0.2 eV had the right sign in 93% of pairs. The only three in oxides (Ga₂O₃ and ZnO) were all about 0.4 eV too shallow (34 to 71% of their depth). HSE06's gaps of GaN and AlN are 8% too narrow, and the other hybrids' 5 to 16% too wide. Oxides' gaps may be further off.", "relaxation_energies": "Missed. 20 were too large by 0.17 eV on average (53% of the measured mean), as an offset and not a factor, and the other hybrids' were larger still. In GaN about 0.07 eV of that comes from how the measured ones are defined. Changes within a host were good to 28%, and those over 0.1 eV had the right sign in 96% of pairs. Ten phonon energies were 37% too low, largely as they leave out the ions beyond the cell.", "light": "Missed. All 16 energies were too low, by 0.45 eV on average (17%; DD-r²SCAN's missed by 12% and HISS's by 11%) and by up to 1.3 in ZnO, though changes over 0.2 eV within a host all had the right sign. Ten widths in GaN were within 11% on average, but their order was unreliable.", "cross_sections": "Missed badly. 30 of 44 got a value. The 16 that release under three times their relaxation energy were off by a median factor of 10, and by up to 10⁵. The other 14 were off by a median factor of about 6,000, and by up to 10¹⁰ or more, nearly all too low, as were all 7 at attractive centres.", "barriers": "Missed. The cross-sections' own had a value for only 11, which missed by 0.02 eV on average, or as much as their size. Of the 16 classical barriers on the curves, 8 were under 0.1 eV, and the rest were 0.12 to 2.3 eV. So a high barrier or a small cross-section here doesn't show that the real capture is slow."}, "known_error": "A random sample, of 69 levels of 25 defects, was repeated in HSE06 in a cell about twice as large, at one k-point. In gaps over 2 eV the levels moved by 0.3% of the gap on average, the relaxation energies by 1.5% of their mean and the barriers by 5% of theirs. In narrower gaps those were 1.3%, 7% and 27%, the last mostly in a few cases. Cross-sections typically moved under twofold, but at worst by over 10⁵ (in Ge). By the later, fuller set of those repeats, about one in nine distances between the minima, and one in seven Huang–Rhys factors, moved by 10% or more. Searching 26 crossings in all coordinates changed their barriers by about 20% of their mean, and lowered 5 by over 0.1 eV. In a small cell, VASP's HSE06 repeated 172 sums of the two relaxation energies to 0.3% of their mean in the wider gaps, and to 0.5% in the narrower. In one more it ended in another electronic state, and was 55% higher. A barrier that rests on an extended curve is rough. Searching 47 defects again, with three times the random moves, found a state that was over 0.1 eV lower at 5 of their 154 stable charges (3%), all in oxides.", "definitions": "Q is the mass-weighted distance along the straight line from the higher charge's minimum (x = 0) to the lower's (x = 1). A charge's relaxation energy is its energy at the other's structure above its own minimum. Its phonon energy is from the cell's curvature along Q about that minimum, and its Huang–Rhys factor counts the phonons in its relaxation. A barrier on the curves is the least classical energy at which the two states meet, with the carrier at its band's edge. Tunnelling or a crossing off the line can make a real activation energy far lower, and a repulsive centre's field adds to it. Marcus's is (released − λ)²/4λ, for the mean relaxation energy λ, where the two are within twofold. A capture is inverted if it releases more than the final charge's relaxation energy. Light's energies are vertical ones, between the level and that band's edge. They're given where they lie in the gap and both charges keep the carrier on the defect, and don't show that it glows. A width is at half height, for a Gaussian. It takes one vibration along the line for all those in the cell, and so is narrower than they would give wherever soft and stiff ones both take part. A cross-section is for direct capture by many phonons alone, into one final structure, and is the coefficient over √(3kT/m), with the density-of-states mass. It leaves out capture through excited or hydrogen-like states, other vibrations, Auger capture and light, so a real one can be far larger. The carrier is taken to be in its band, though many oxides trap holes by themselves. A host's atom between the sites, with an empty site beside it, has sometimes just swung aside by about 1 Å, with its bonds whole. A small v is a vacancy.", "notes_with_values_in_HSE06_unless_they_name_another_method": ["Some of these results are doubtful; see the notes after them."], "band_gap_eV": {"HSE06": 8.11, "DD-r²SCAN": 10.15, "HISS": 9.45, "r²SCAN": 7.15}, "level_above_valence_band_eV": {"HSE06": 7.0, "DD-r²SCAN": 8.34, "HISS": 7.94, "r²SCAN": 6.12}, "distance_between_the_minima_u½Å": {"HSE06": 11.11, "DD-r²SCAN": 10.83, "HISS": 10.7, "r²SCAN": 11.18}, "longest_move_of_an_atom_Å": {"HSE06": 0.74, "DD-r²SCAN": 0.78, "HISS": 0.77, "r²SCAN": 0.72}, "part_of_each_relaxation_energy_from_ions_beyond_the_cell_eV": 0.39, "states": [{"charge": -2, "net_spin_μB": 2, "structure_in_HSE06": "One Ir lies on a 6-fold site of Al, with 6 O at 2.13 to 2.32 Å and 4 Al at 2.70 to 2.76 Å.", "relaxation_energy_eV": {"HSE06": 2.5, "DD-r²SCAN": 2.71, "HISS": 2.65, "r²SCAN": 2.44}, "phonon_energy_meV": {"HSE06": 22, "DD-r²SCAN": 23, "HISS": 23, "r²SCAN": 21}, "Huang_Rhys_factor": {"HSE06": 100.0, "DD-r²SCAN": 100.0, "HISS": 100.0, "r²SCAN": 100.0}}, {"charge": -3, "net_spin_μB": 1, "structure_in_HSE06": "One Ir lies 0.86 Å from a 6-fold site of Al, with 4 O at 1.98 to 2.55 Å and 2 Al at 2.34 to 2.56 Å. Of the host's other atoms, these have drawn apart: O–Al from 1.97 to 2.60 Å, O–Al from 1.97 to 2.66 Å and O–Al from 1.97 to 2.63 Å.", "relaxation_is_a_rough_one_from_an_extended_curve_in": "HSE06, DD-r²SCAN and r²SCAN", "relaxation_energy_eV": {"HSE06": 3.19, "DD-r²SCAN": 3.12, "HISS": 3.02, "r²SCAN": 3.05}, "phonon_energy_meV": {"HSE06": 30, "DD-r²SCAN": 33, "HISS": 32, "r²SCAN": 30}, "Huang_Rhys_factor": {"HSE06": 96.0, "DD-r²SCAN": 88.0, "HISS": 85.0, "r²SCAN": 92.0}}], "electron_capture": {"reaction": "Ir_Al(-2) + e⁻ → Ir_Al(-3)", "centre": "repulsive", "energy_released_eV": {"HSE06": 1.11, "DD-r²SCAN": 1.81, "HISS": 1.5, "r²SCAN": 1.03}, "Marcus's_barrier_eV": {"HSE06": 0.26, "DD-r²SCAN": 0.1, "HISS": 0.16, "r²SCAN": 0.27}, "absorbed_light_that_frees_the_carrier_eV": {"HSE06": 3.61, "DD-r²SCAN": 4.52, "HISS": 4.16, "r²SCAN": 3.47}, "direct_multiphonon_cross_section_at_300_K_cm²": {"HSE06": "under 1e-24", "DD-r²SCAN": 1.6e-24, "HISS": "under 1e-24", "r²SCAN": "under 1e-24"}, "in_HSE06": {"coupling_eV_per_u½Å": 0.019, "coupling_taken_at": "Ir_Al(-3)", "Sommerfeld_factor_at_300_K": 0.00023}}, "hole_capture": {"reaction": "Ir_Al(-3) + h⁺ → Ir_Al(-2)", "centre": "attractive", "energy_released_eV": {"HSE06": 7.0, "DD-r²SCAN": 8.34, "HISS": 7.94, "r²SCAN": 6.12}, "barrier_on_the_curves_eV": {"HSE06": "over 2.5", "DD-r²SCAN": "over 2.5", "HISS": "over 2.5", "r²SCAN": "not found, as too few points count"}, "Marcus's_barrier_eV": {"HSE06": 1.52, "DD-r²SCAN": "over 2.5", "HISS": 2.3, "r²SCAN": 1.04}, "emitted_light_eV": {"HSE06": 4.5, "DD-r²SCAN": 5.62, "HISS": 5.29, "r²SCAN": 3.68}, "its_width_at_0_K_eV": {"HSE06": 0.57, "DD-r²SCAN": 0.58, "HISS": 0.58, "r²SCAN": 0.57}, "doubts_on_the_cross_section": "The coupling along the line is very weak, as it is where symmetry forbids it, so other vibrations, or a band just past the edge, may carry the capture. An attractive centre often captures much faster through its hydrogen-like states.", "direct_multiphonon_cross_section_at_300_K_cm²": {"HSE06": "under 1e-24", "DD-r²SCAN": "under 1e-24", "HISS": "under 1e-24"}, "in_HSE06": {"coupling_eV_per_u½Å": 0.0011, "coupling_taken_at": "Ir_Al(-3)", "Sommerfeld_factor_at_300_K": 46.0}}, "agreement_between_methods": {"the_level_lies": {"in the gap's upper half": "HSE06, DD-r²SCAN, HISS and r²SCAN"}, "the_lower_barrier_on_the_curves_is": {"the electron's": "HSE06, DD-r²SCAN and HISS"}, "the_electron's_capture_is": {"not inverted": "HSE06, DD-r²SCAN, HISS and r²SCAN"}, "the_hole's_capture_is": {"inverted": "HSE06, DD-r²SCAN, HISS and r²SCAN"}, "range_of_λ_among_the_hybrids_as_percent_of_its_mean": 3}, "atoms_in_HSE06": {"orbital_that_takes_the_carrier": "By Löwdin's projections at x = 0.43 and one k-point, which can make like atoms differ, it has 78% on Ir1 (mostly d), and 0% on the half of the atoms that is furthest from the defect.", "bonds_and_near_distances_that_change_most_Å_from_-2_to_-3": ["O9–Al1 1.998 → 2.663", "O8–Al1 1.998 → 2.631", "O7–Al1 1.998 → 2.599", "O6–Ir1 2.321 → 2.873", "O5–Ir1 2.320 → 2.864", "O4–Ir1 2.320 → 2.547"], "columns": "atom | place at x = 0, in Å from the defect's middle | move to x = 1, in Å | moments at x = 0 and 1, in μB | Bader charges likewise", "nearest_atoms": ["Ir1 | 0.00 0.00 0.00 | -0.37 0.03 0.60 | 1.52 0.68 | 0.48 -0.24", "O1 | -0.87 1.78 0.79 | 0.09 0.19 -0.13 | 0.06 0.02 | -1.64 -1.60", "O2 | 1.98 -0.14 0.78 | -0.11 0.02 -0.06 | 0.06 0.09 | -1.64 -1.63", "O3 | -1.11 -1.65 0.78 | 0.06 -0.20 -0.17 | 0.06 0.02 | -1.64 -1.60", "O4 | -1.61 -0.05 -1.67 | 0.05 0.01 0.02 | 0.07 0.02 | -1.66 -1.69", "O5 | 0.76 1.42 -1.67 | 0.03 -0.06 0.01 | 0.07 0.00 | -1.66 -1.71", "O6 | 0.85 -1.37 -1.67 | -0.05 0.03 0.04 | 0.07 0.00 | -1.66 -1.71", "Al1 | 0.00 0.00 3.66 | -0.05 0.01 -0.73 | 0.00 0.00 | 2.58 2.51", "O7 | -0.72 1.26 5.03 | -0.01 0.05 0.04 | 0.00 0.00 | -1.73 -1.71", "O8 | -0.73 -1.26 5.03 | -0.01 -0.06 0.06 | 0.00 0.00 | -1.73 -1.71", "O9 | 1.46 0.00 5.03 | 0.08 0.00 0.04 | 0.00 0.00 | -1.73 -1.71"]}, "curves_in_HSE06": {"columns": "x | Q in u½Å | the cell's energy in eV above its own minimum, of Ir_Al(-2) | of Ir_Al(-3). Brackets mark a point that the curve leaves out, as one charge's electrons are changing their state there or before it, and a dash one that wasn't obtained.", "points": ["-0.50 | -5.56 | 2.623 | (4.661)", "-0.38 | -4.25 | 1.423 | (3.472)", "-0.26 | -2.93 | 0.624 | (2.680)", "-0.16 | -1.78 | 0.213 | (2.271)", "0.00 | 0.00 | 0.000 | (2.052)", "0.14 | 1.59 | 0.122 | (2.147)", "0.29 | 3.17 | 0.396 | 1.961", "0.43 | 4.76 | 0.704 | 1.607", "0.57 | 6.35 | 0.976 | 1.156", "0.71 | 7.93 | 1.227 | 0.651", "0.86 | 9.52 | 1.546 | 0.205", "1.00 | 11.11 | 2.103 | 0.000", "1.13 | 12.50 | 2.991 | 0.242", "1.19 | 13.24 | 3.716 | 0.631", "1.27 | 14.13 | 4.928 | 1.442", "1.35 | 14.96 | 6.517 | 2.650"]}, "host_crystal": {"primitive_cell_Å": ["-4.7596 0.0000 0.0000", "2.3798 -4.1219 0.0000", "-2.3798 1.3740 4.3321"], "supercell_matrix": [[-2, -3, -1], [0, 2, -1], [3, 0, -1]], "nearest_image_Å": 12.7, "means_over_directions_in_r²SCAN": {"optical_permittivity": 3.1, "static_permittivity": 10.1, "mean_longitudinal_optical_phonon_meV": 108}, "masses_of_one_band_and_valley_in_HSE06": {"electron": {"density_of_states": 0.38, "harmonic_mean": 0.38}, "hole": {"density_of_states": 2.1, "harmonic_mean": 0.9}}}, "notes_on_the_results": {"notes_with_values_in_HSE06_unless_they_name_another_method": ["Ir_Al(-2) is never the lowest charge (a negative U), by at least 0.26 eV: -1 and -4 are equal at 6.84 eV from the valence band's edge.", "In the search for starts Ir_Al(-2) had another spin within 0.1 eV, so its spin is undecided.", "Ir_Al(-3) is never the lowest charge (a negative U), by at least 0.42 eV: -1 and -4 are equal at 6.84 eV from the valence band's edge.", "At the other charge's structure Ir_Al(-3) has a lower electronic state than the one whose values are given: by 0.24 eV in HISS (net spin 3 μB).", "In HSE06, DD-r²SCAN, HISS and r²SCAN an atom moves by over 0.6 Å, so one straight vibration describes the change only roughly.", "In HISS the carrier changes its orbital on the defect between the minima. The curves keep to one orbital, so barriers beyond that change are less sure."]}, "run_times": ["HSE06 relaxation and search for lower electronic states in our DFT code, 3 runs (190 atoms): 20 to 39 s each on one H100.", "HSE06 in our DFT code: both charges' relaxations, the points of both curves, and the searches for lower electronic states (190 atoms): 255 s on one H100.", "HSE06 relaxation of the perfect supercell, and band edges in the primitive cell, in our DFT code (190 atoms): 22 s on one H200.", "HSE06 electron–phonon couplings with the band edges in our DFT code (190 atoms): 83 s on one H100.", "DD-r²SCAN in our DFT code: both charges' relaxations, the points of both curves, and the searches for lower electronic states (190 atoms): 430 s on one H100.", "DD-r²SCAN relaxation of the perfect supercell, and band edges in the primitive cell, in our DFT code (190 atoms): 15 s on one H100.", "HISS in our DFT code: both charges' relaxations, the points of both curves, and the searches for lower electronic states (190 atoms): 307 s on one H100.", "HISS relaxation of the perfect supercell, and band edges in the primitive cell, in our DFT code (190 atoms): 28 s on one H200.", "r²SCAN in our DFT code: both charges' relaxations, the points of both curves, and the searches for lower electronic states (190 atoms): 712 s on 32 vCPUs (AMD EPYC).", "r²SCAN relaxation of the perfect supercell, and band edges in the primitive cell, in our DFT code (190 atoms): 20 s on 32 vCPUs (Intel Xeon)."]}